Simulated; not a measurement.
{"formula": "SrMg4In", "space_group": "Pmma", "property": "Bader charges", "method": {"name": "r²SCAN, with Bader's analysis of the density", "program": "our DFT code", "known_error": "In our tests on over 100 crystals, our DFT code's and VASP's mean charges of an element differed by 0.01 e in the median, and by about 0.3 e at most, in perchlorates, where our DFT code's match a calculation with all the electrons."}, "notes": ["Sites are numbered by element in the order of the structure's list, and are given only where an element's atoms differ by 0.05 e or more.", "A Bader charge is not an oxidation state: in a salt it's usually smaller, and in an alloy it also counts how the atoms share the space.", "Our own script averages the atoms' charges, and gives any maximum of the density on a bond between two like atoms of a non-metal or metalloid to those atoms.", "Electrons between the atoms, as in an electride, count as an atom's unless the density has a maximum there."], "structure": {"cell": {"a": 8.55, "b": 4.722, "c": 8.166}, "sites": [["Sr", "2e", 0.25, 0, 0.3747], ["Mg", "2a", 0, 0, 0], ["Mg", "2f", 0.25, 0.5, 0.0388], ["Mg", "4j", 0.0561, 0.5, 0.6958], ["In", "2e", 0.25, 0, 0.7765]], "relaxed_in": "r²SCAN", "starting_structure": "a calculated one from the Alexandria database"}, "values": {"mean_charges_e": {"Sr": 1.25, "Mg": 0.58, "In": -3.58}, "charges_of_unlike_sites_e": {"Mg1": 1.02, "Mg2": 0.32, "Mg3": 0.49}, "mean_basin_volumes_Å3": {"Sr": 23.7, "Mg": 19.9, "In": 61.5}}, "ground_state": {"method": "r²SCAN", "program": "our DFT code", "energy_above_hull_meV_per_atom": 66, "magnetic_order": "none"}, "run_times": {"this_property": ["Our DFT code, r²SCAN single point with Bader charges (12 atoms, 270 k-points): 13 s on 16 vCPUs (AMD EPYC)."]}}